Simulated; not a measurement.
{"formula": "ZnSnP4O12", "space_group": "C2/c", "property": "spin–orbit splittings at the band edges", "method": {"name": "r²SCAN with spin–orbit coupling", "program": "dft", "known_error": "In our tests on 11 semiconductors with no atom heavier than tellurium, r²SCAN's split-off energies were typically 5% under the measured ones (in Carrier and Wei, arXiv:cond-mat/0403409), while its gaps are usually too narrow, and its spin splittings have had only one test against measurement (Sakano et al., arXiv:1205.3005)."}, "notes": ["The bands, and so the gap, were made self-consistent with spin–orbit coupling, with no atom moved.", "The crystal has an inversion, which with time reversal keeps every level twofold, so no band's spins are split.", "Coordinates of k are in the reciprocal axes of the conventional cell.", "The remaining notes are on the crystal's structure and ground state.", "The gap in r²SCAN is typically 20 to 30% too narrow, by our tests."], "values": {"r²SCAN_gap_without_the_coupling_eV": 4.45, "r²SCAN_gap_with_the_coupling_eV": 4.41, "valence_top_at": "Γ", "conduction_bottom_at": "near k = (0.65, 0.02, −0.6)", "valence_spin_splitting_meV": 0, "valence_spin_splitting_coefficient_α_eV_Å": 0, "conduction_spin_splitting_meV": 0, "conduction_spin_splitting_coefficient_α_eV_Å": 0}, "structure": {"cell": {"a": 12.446, "b": 8.534, "c": 10.664, "beta": 119.88}, "sites": [["Zn", "4e", 0, 0.5152, 0.25], ["Sn", "4c", 0.25, 0.25, 0], ["P", "8f", 0.0089, 0.2466, 0.4845], ["P", "8f", 0.1879, 0.003, 0.6822], ["O", "8f", 0.0221, 0.2941, 0.9013], ["O", "8f", 0.047, 0.3664, 0.4145], ["O", "8f", 0.1102, 0.1579, 0.1408], ["O", "8f", 0.1098, 0.1097, 0.5422], ["O", "8f", 0.1935, 0.4643, 0.8154], ["O", "8f", 0.1912, 0.0677, 0.8121]], "relaxed_in": "r²SCAN", "starting_structure": "a calculated one from the Materials Project"}, "ground_state": {"method": "r²SCAN", "program": "dft", "energy_above_hull_meV_per_atom": 82, "magnetic_order": "none"}, "notes_on_the_results": {"notes": ["Without the coupling, neither edge is a threefold level that lies clear of the other bands, so no split-off energy is given."]}, "run_times": {"this_property": ["r²SCAN+SOC single point with band energies (36 atoms, 18 k-points, with a search for the band edges over many further k-points): 35 s on 16 vCPUs (Intel Xeon)."]}}